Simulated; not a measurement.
{"formula": "C10H8Br2CdI2N2", "space_group": "P2_1/c", "property": "orbital make-up of the electronic states", "method": {"name": "r²SCAN+rVV10, with Löwdin's projections of the states", "program": "our DFT code", "known_error": "In our tests on 61 crystals, our DFT code and VASP agreed within 0.05 eV on a centre and 1 point on a share nine times in ten, but another choice of orbitals often changes a share by 10 to 60% of itself, and typically moves a centre by 0.1 eV, or by 0.3 for an early metal's d and 0.7 for a metal's p."}, "notes": ["Our DFT code projects the states on free atoms' orbitals, made orthogonal by Löwdin's method, and our own script averages over energy, so counts and shares are approximate.", "A shell's centre is the mean energy of the middle 80% of its filled states, over all its element's atoms, and its marks are the means around their 10% and 90% points. Its count includes its share of the bonds, so a formally empty shell has one too.", "In our tests against measurement (in arXiv:1505.05245 and arXiv:2007.11150), r²SCAN put the d states of Zn and Cd 1.6 to 3.2 eV too high.", "Energies are from the valence-band top, and states are counted down to −12 eV, or −17 for Cd 4d. A shell may have gaps between its marks, so its centre is a mean and needn't be a level. Weight in a distant band can pull a mark far out, and the centre too.", "The shares of the highest filled and the lowest empty state are means over any states that are degenerate with them. Those within 0.3 eV can differ, since a flatter band nearby can outweigh that state.", "The rest of the states lies in shells that aren't named, such as most elements' outer s, or in no orbital, as between the atoms. Most metals' empty p shells aren't projected on, so their neighbours' counts and shares take in part of that weight.", "These states are calculated without spin–orbit coupling, which would split Br 4p and I 5p.", "The remaining notes are on the crystal's structure and ground state.", "The gap in r²SCAN+rVV10 is typically 20 to 30% too narrow, by our tests."], "caution": "Some of these results are doubtful; see the notes after them.", "values": {"filled_shells": {"N 2p": {"electrons_per_atom": 3.6, "centre_eV": -4.86, "lower_mark_eV": -10.0, "upper_mark_eV": -1.8}, "H 1s": {"electrons_per_atom": 0.7, "centre_eV": -6.63, "lower_mark_eV": -10.8, "upper_mark_eV": -3.8}, "Cd 4d": {"electrons_per_atom": 10.0, "centre_eV": -7.54, "lower_mark_eV": -7.8, "upper_mark_eV": -7.2}, "C 2p": {"electrons_per_atom": 2.8, "centre_eV": -5.66, "lower_mark_eV": -10.5, "upper_mark_eV": -1.9}, "I 5p": {"electrons_per_atom": 5.6, "centre_eV": -1.25, "lower_mark_eV": -2.9, "upper_mark_eV": -0.6}, "Br 4p": {"electrons_per_atom": 5.0, "centre_eV": -2.81, "lower_mark_eV": -6.0, "upper_mark_eV": -1.2}}, "shares_within_0.3_eV_of_the_valence_band_top_percent": {"I 5p": 94, "Cd 4d": 3, "C 2p": 1, "N 2p": 1, "the rest": 1}, "shares_within_0.3_eV_of_the_conduction_band_bottom_percent": {"C 2p": 67, "N 2p": 25, "Br 4p": 1, "the rest": 6}, "shares_of_the_highest_filled_state_percent": {"I 5p": 95, "Cd 4d": 3, "C 2p": 1, "N 2p": 1, "the rest": 1}, "shares_of_the_lowest_empty_state_percent": {"C 2p": 67, "N 2p": 26, "the rest": 6}}, "structure": {"cell": {"a": 4.127, "b": 15.089, "c": 12.101, "beta": 88.1}, "sites": [["N", "4e", 0.0057, 0.1566, 0.9531], ["H", "4e", -0.0246, 0.0941, 0.3781], ["H", "4e", 0.2333, 0.709, 0.25], ["H", "4e", 0.2, 0.632, 0.6968], ["H", "4e", 0.2153, 0.1939, 0.0989], ["Cd", "2a", 0, 0, 0], ["C", "4e", -0.0147, 0.1639, 0.3986], ["C", "4e", 0.1295, 0.728, 0.1724], ["C", "4e", 0.1132, 0.6834, 0.6428], ["C", "4e", 0.118, 0.2177, 0.0222], ["C", "4e", 0.1137, 0.1927, 0.4968], ["I", "4e", 0.5044, 0.534, 0.3283], ["Br", "4e", 0.2832, 0.1108, 0.5985]], "relaxed_in": "r²SCAN+rVV10", "starting_structure": "a measured one from the Crystallography Open Database"}, "ground_state": {"method": "r²SCAN+rVV10", "program": "our DFT code", "energy_above_hull_meV_per_atom": 305, "magnetic_order": "none"}, "notes_on_the_results": {"notes": ["What a shell has below the lowest energy that is counted, as in the 2s bands of N, O and F, is left out, so its count can be short. That limit may run through a band here, so the marks and centres of H 1s and C 2p may depend on it.", "The remaining notes are on the crystal's structure and ground state.", "Its cell's c ends 7% shorter than in the measured structure from which it began. The calculation leaves out thermal and zero-point expansion."]}, "run_times": {"this_property": ["Our DFT code, r²SCAN+rVV10 single point with density of states (50 atoms, 54 k-points, 280-point k-mesh for the density of states): 4.5 min on 16 vCPUs (AMD EPYC)."]}}